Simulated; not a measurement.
{"formula": "LaZnGe", "space_group": "P-6m2", "property": "Bader charges", "method": {"name": "r²SCAN, with Bader's analysis of the density", "program": "our DFT code", "known_error": "In our tests on over 100 crystals, our DFT code's and VASP's mean charges of an element differed by 0.01 e in the median, and by about 0.3 e at most, in perchlorates, where our DFT code's match a calculation with all the electrons."}, "notes": ["A Bader charge is not an oxidation state: in a salt it's usually smaller, and in an alloy it also counts how the atoms share the space.", "Our own script averages the atoms' charges, and gives any maximum of the density on a bond between two like atoms of a non-metal or metalloid to those atoms.", "Electrons between the atoms, as in an electride, count as an atom's unless the density has a maximum there."], "caution": "The crystal's structure or ground state is in some doubt; see the notes after the results.", "values": {"mean_charges_e": {"La": 1.49, "Zn": -0.37, "Ge": -1.13}, "mean_basin_volumes_Å3": {"La": 23.8, "Zn": 19.6, "Ge": 26.2}}, "structure": {"cell": {"a": 4.268, "c": 4.416}, "sites": [["La", "1a", 0, 0, 0], ["Zn", "1d", "1/3", "2/3", 0.5], ["Ge", "1f", "2/3", "1/3", 0.5]], "relaxed_in": "r²SCAN", "starting_structure": "a calculated one from the Alexandria database"}, "ground_state": {"method": "r²SCAN", "program": "our DFT code", "energy_above_hull_meV_per_atom": 12, "magnetic_order": "none"}, "notes_on_the_results": {"notes": ["The remaining notes are on the crystal's structure and ground state.", "The crystal lies 12 meV per atom above another structure of this formula, one built by analogy with a form of PrZnGe, in space group P6_3/mmc."]}, "run_times": {"this_property": ["Our DFT code, r²SCAN single point with Bader charges (3 atoms, 3,840 k-points): 30 s on 4 vCPUs (Intel Xeon)."]}}